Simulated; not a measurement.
{"formula": "CdZnPdF6", "space_group": "P-31c", "property": "effective masses", "method": {"name": "r²SCAN without spin–orbit coupling or phonons, as the bare bands' conductivity masses, averaged over each edge's carriers at 300 K", "program": "The DFT code and BoltzTraP2 26.3.1"}, "notes": ["A carrier's mass is the harmonic mean over directions.", "The distance to the next band is the least at one k-point, among the states within 0.1 eV of the edge.", "The moments are held in their order, which a real crystal may have lost at 300 K. Another order, even of nearly the same energy, can halve or double a heavy mass.", "Values are capped at 50 mₑ. A heavier mass is only rough, and the interpolation's noise can make it far too light.", "Coordinates of k are in the reciprocal axes of the conventional cell.", "The remaining notes are on the crystal's structure and ground state.", "r²SCAN can choose the wrong magnetic order, or give one to a crystal that really has none."], "caution": "Some of these results are doubtful; see the notes after them.", "values": {"electron_mass_mₑ": 29, "electron_masses_by_direction_mₑ": {"in the ab plane": 21, "along c": "over 50"}, "electron_density_of_states_mass_mₑ": 29, "effective_density_of_conduction_states_at_300_K_per_cm3": 3.9e+21, "conduction_bottom_at": "L", "distance_to_the_next_conduction_band_of_its_spin_eV": 0.04, "hole_mass_mₑ": 20, "hole_masses_by_direction_mₑ": {"in the ab plane": 14, "along c": "over 50"}, "hole_density_of_states_mass_mₑ": 19, "effective_density_of_valence_states_at_300_K_per_cm3": 2.2e+21, "valence_top_at": "A", "distance_to_the_next_valence_band_of_its_spin_eV": 0.0}, "structure": {"cell": {"a": 5.438, "c": 9.419}, "sites": [["Cd", "2b", 0, 0, 0], ["Zn", "2c", "1/3", "2/3", 0.25], ["Pd", "2d", "2/3", "1/3", 0.25], ["F", "12i", 0.0206, 0.3529, 0.1325]], "relaxed_in": "r²SCAN", "starting_structure": "a calculated one from the Alexandria database"}, "ground_state": {"method": "r²SCAN", "program": "dft", "energy_above_hull_meV_per_atom": 36, "magnetic_order": "antiferromagnetic"}, "notes_on_the_results": {"notes": ["Electrons, whose edge lies at L: 20.9 mₑ in the ab plane and 130 along c, with a harmonic mean of 28.9. Their density-of-states mass, with all bands and valleys, is 29.0 mₑ. At the edge's own wavevector, the next band of its spin lies 0.09 eV higher. Among the states within 0.1 eV of the edge, that vertical distance falls to about 0.04 eV.", "Holes, whose edge lies at A: 13.7 mₑ in the ab plane and 230 along c, with a harmonic mean of 20.0. Their density-of-states mass, with all bands and valleys, is 19.5 mₑ. Two bands of one spin meet at the edge, to within 5 meV.", "HSE06 puts the valence top near k = (0, 0, 0.33), so the holes' masses may differ from these.", "The gap of these bands, 2.38 eV, is well under HSE06's, 4.16, so their edges may be other states than the real ones, or have other shapes.", "The remaining notes are on the crystal's structure and ground state.", "Without a U, the gap in r²SCAN of a compound with moments on an open d shell can be several times too narrow."], "on_the_method": {"known_error": "We have no test on magnets or on bands as narrow as its electrons' and holes', whose masses depend strongly on the functional, and whose real carriers often hop as small polarons."}}, "run_times": {"this_property": ["r²SCAN single point with band energies, 5 runs (18 atoms, 196 k-points, spin-polarised): from 24 s (bands at 1 k-point) to 2.2 min (bands at 320 k-points) on 16 vCPUs (Intel Xeon), summing to 5.5 min.", "BoltzTraP2, band interpolation and Boltzmann transport (18 atoms, 14 bands, 49 irreducible k-points): 10 s on 4 vCPUs (AMD EPYC).", "Together these used 89 vCPU-minutes."]}}